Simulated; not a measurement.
{"formula": "Sr2TeF2", "space_group": "I4/mmm", "property": "point defect", "of": {"defect": "interstitial H"}, "method": {"name": "r²SCAN supercell at one k-point, searched from several starting structures in PBEsol, relaxed in VASP, given its energies by single points in our DFT code, corrected for its size, and set against HSE06's band edges", "program": "VASP 6.6.1 for the supercells' structures, with our DFT code for their energies, our DFT code for the band edges and the permittivity, and pydefect 0.10.1 for the correction", "known_error": "Hydrogen's levels were 0.07 eV from measured ones on average in eight semiconductors, though in wide gaps it came out deep where a shallow state is also seen, and localised holes were up to 0.8 eV too deep; formation energies were 0.5 eV off for Schottky and Frenkel pairs, nearly all in halides, and a like calculation of neutral oxygen vacancies was 0.8 eV off. All those tests but the oxygen vacancies' had VASP's energies for the supercells, and not our DFT code's. The cells weren't relaxed again in our DFT code, which would usually change the energies only slightly."}, "notes": ["Charges from +1 to −1 were calculated, in a supercell of 60 atoms whose images lie 11.8 Å apart. There, at one mean-value k-point, away from Γ, VASP relaxed eleven defect structures with PBEsol, and then, with r²SCAN, the best at each charge that the defect held. A relaxation stops, often at its first step in the second functional, once it is predicted to gain under 4 meV more in the first or 8 meV in the second, and that gain is counted. One that runs out of steps may have up to 50 meV left. The size correction (after Kumagai and Oba) uses a static permittivity of 10.7 to 11.8 by axis.", "H₂ is taken as no richer than at 1000 K and 1 bar, and all else is at 0 K. Steam and hydrogen's other gaseous compounds are counted only as solids at 0 K, so in a crystal that hydrogen reduces easily the true formation energy is higher.", "The remaining notes are on the crystal's structure and ground state.", "The gap in r²SCAN is typically 20 to 30% too narrow, by our tests."], "caution": "Some of these results are doubtful; see the notes after them.", "structure": {"cell": {"a": 4.161, "c": 13.18}, "sites": [["Sr", "4e", 0, 0, 0.3534], ["Te", "2a", 0, 0, 0], ["F", "4d", 0, 0.5, 0.25]], "relaxed_in": "r²SCAN", "starting_structure": "a calculated one, made by putting other elements into a structure from the Materials Project or the Crystallography Open Database and relaxing it with the learned potential PET-OMat"}, "values": {"host_band_gap_eV": 3.12, "stable_charges": [1, 0, -1], "transition_levels": [{"charges": "+1/0", "above_valence_band_eV": null, "below_conduction_band_eV": null}, {"charges": "0/-1", "above_valence_band_eV": 1.58, "below_conduction_band_eV": 1.54, "kind": "hole localised at the defect"}], "formation_energy_with_fermi_level_at_valence_band_top_eV": {"+1": 0.94, "0": 2.21, "-1": 3.79}, "formation_energy_with_fermi_level_in_mid_gap_eV": 2.21, "growth_for_these_energies": {"favours_the_defect": "most", "chemical_potentials_from_elements_at_0_K_eV": {"H": -0.71}, "in_equilibrium_with": ["H₂ gas at 1000 K and 1 bar"]}, "unpaired_electrons": {"+1": 0, "0": 1, "-1": 0}}, "ground_state": {"method": "r²SCAN", "program": "our DFT code", "energy_above_hull_meV_per_atom": 16, "magnetic_order": "none"}, "notes_on_the_results": {"notes": ["Aligned by the mean electrostatic potential, HSE06's valence-band top lies 0.26 eV below r²SCAN's, and its conduction-band bottom 0.06 eV above r²SCAN's, whose gap is 2.81 eV with the supercell's settings. These values leave out spin–orbit coupling, which narrows the ground state's gap by 0.04 eV. Unless it is said below, a deep level stays put while those edges move, so its depth changes by that edge's shift.", "The formation energies and levels are from single points in our DFT code with r²SCAN, at the same k-point, on the structures that VASP relaxed: the perfect cell's and the defect's at charges of +1, 0 and −1, and also as the trapped hole distorts it. The elements' energies are our DFT code's too, as the chemical potentials are. The structures, the spins, the orbitals that decide which states count and the relaxation that follows a capture are VASP's. So are r²SCAN's own gap and band edges above.", "The level (+1/0) isn't settled, since if the localised hole comes out too deep, it comes out too near the valence band. The crossing (+1/−1) doesn't depend on that, and lies 1.43 eV above the valence-band top. At the level (0/−1) the hole is localised on and around one Te (one with 8 Sr neighbours). Its energy is taken from the orbital that it empties, in the distorted cell with that orbital filled, since r²SCAN would spread it out, and moves with the valence-band top from r²SCAN to HSE06. In our tests holes that spread this far over their neighbours came out 0.2 to 0.3 eV too deep in a cell of the usual size.", "At a charge of +1, it has 1 Te at 1.85 Å. At a charge of −1, it has 2 Sr at 2.03 Å. At a charge of 0 the defect has the localised hole. 34% of its orbital is on one Te, with 24% on one H and 18% in all on two Sr nearby. The Te's 8 bonds to Sr, of 3.40 to 3.69 Å, lengthen by 0.03 Å. At one H, the angle between its two bonds closes from 178° to 124°. Of the atoms that hold it, one H and one Te close from 3.04 to 2.09 Å.", "The following capture's numbers are only for information, and aren't settled, since the carrier is loosely trapped, and in GaN such a one's emission came out 0.8 eV too low. At a charge of 0 the defect can capture an electron from the conduction-band bottom, which frees 1.54 eV. The atoms then move, by 2.6 amu^½ Å in mass-weighted distance, and give 1.07 eV to phonons, so the emission peaks at 0.47 eV. Of that relaxation, 0.28 eV is the correction for the cell's size, mostly for the ions' polarisation beyond it. The motion and its forces are only those within the cell. By the forces that set off that motion, the phonons' mean energy is 101 meV, and so the Huang–Rhys factor is 11. That makes the band 0.77 eV wide at half its height in the cold, and 0.79 eV at 300 K. The two states' parabolas cross 0.05 eV up, which is the classical barrier to capture without light. Any error in HSE06's gap passes into these energies.", "These numbers aren't settled, and are only for information. Counted from the valence-band top, the runs put the level (+1/0) at 1.28 eV.", "The charge 0 is stable by only 0.15 eV, which is within this method's error, so it may not be stable at all. Only its likeliest places were calculated, so a lower one may have been missed. Only the nearest neighbours are listed, so longer bonds may be left out. HSE06 often makes so wide a gap too narrow, by a few tenths of an eV or, in the widest, by over 2 eV, so levels may lie further from one edge or both than is given, and one just inside the true gap may be missed. The edges' error also passes into the formation energies of charged states, and of those with a shallow or localised carrier."]}, "run_times": {"this_property": ["Our DFT code, r²SCAN single point (5 atoms, 72 k-points): 5 s on 4 vCPUs (Intel Xeon).", "Our DFT code, HSE06 single point (5 atoms, 72 k-points): 7 s on 16 vCPUs (AMD EPYC).", "Our DFT code, r²SCAN single point with band energies (5 atoms, 147 k-points, bands at 4 k-points): 6 s on 4 vCPUs (Intel Xeon).", "Our DFT code, r²SCAN DFPT Γ-point phonons, permittivity and Born charges with their ground state (5 atoms, 72 k-points, 243-point k-mesh for the density and further k-points of its own for the field's response): 68 s on 4 vCPUs (Intel Xeon).", "pydefect, finite-size charge corrections, 17 runs: 2 to 4 s each on 4 vCPUs, summing to 42 s.", "Our DFT code, r²SCAN single point, 5 runs (1 k-point): from 25 s (61 atoms, charged cell) to 50 s (61 atoms, spin-polarised) on 4 vCPUs (Intel Xeon), summing to 2.7 min.", "Our DFT code, r²SCAN single point with band energies (5 atoms, 147 k-points, bands at 22 k-points): 6 s on 4 vCPUs (Intel Xeon).", "Its runs, timed or not, include those on the perfect crystal, and any on an element, but not those behind its hull of competing phases."]}}